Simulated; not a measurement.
{"film": "amorphous In–Ga oxide (In:Ga = 1:5)", "defect": "one H in an oxygen vacancy", "method": "Plane-wave PAW DFT in VASP 6.6.1, with the potentials In_d, Ga_d_GW, Zn, O and H, at 450 eV, in a periodic amorphous cell of about 72 metal atoms, made self-consistent at the one k-point (¼, ¼, ¼). Each run begins with a rough one in PBEsol, which in a charged cell gives a BRMIX warning, as it starts from neutral atoms. Every run is a single point at a structure that r²SCAN relaxed in our DFT code, in a cell that a learned potential had quenched. A defect's structure is a minimum from a search about one site. It needn't be the lowest there, nor its charge the stable one. The cell has one defect for about 100 O, and a uniform background cancels any charge. Its O are matched to the perfect film's by the least movement, which also names any vacant site, and a distance from the defect is from the nearest of that site and its H. r²SCAN and LAK are meta-GGAs, and HSE06 is a screened hybrid. A shift is a core electron's binding energy, as XPS sees it, less its element's mean in the perfect cell. An initial-state shift has no hole, and is that of the depth of r²SCAN's 1s level, for the metals too. A shift with the hole comes from the cost in total energy of taking an electron from one atom's O 1s, In 3d, Ga 2p or Zn 2p shell and out of the cell, while the valence electrons relax, without spin, and the atoms and the other core electrons are held. That cost less the 1s level's depth is set against its mean over eight O, or two atoms of that metal, drawn at random from the perfect cell, and the difference is added to the initial-state shift. A defect's cell is aligned with the perfect one on the levels of the half of the atoms that lie furthest from the defect. The atoms described are any hydroxyl's O, the nearest metal to any H on metal and, where electrons are trapped, the nearby metal or pair of metals whose spheres gain most s electrons in r²SCAN. Beside an H, those must also match the metals that hold the electrons in our DFT code. If that leaves no O or no metal, the most changed one is added, which is that within 4 Å whose 1s level the defect moves most, up or down. In, Ga and Zn count as bonded to O within 2.65, 2.35 and 2.5 Å, and to H within 2.45, 2.2 and 2.25, and H to O within 1.3.", "film's_making": "The film is modelled by 8 cubic, periodic and stoichiometric cells of 180 atoms, with no surface and no hydrogen of their own. A learned potential cooled each from a melt, at 10 K/ps from 1,900 to 700 K, at no pressure. r²SCAN relaxed the cells to zero pressure, though a cube keeps a shear stress of about 1 GPa, and aged them: it put a vacancy (neutral, and +2) or a proton at each O, or a hydride beside each metal atom, relaxed, undid that and relaxed again, and kept any form that was over 0.04 eV lower with no O–O or metal–metal bond. A wider search can still find lower ones. A sputtered or ALD film isn't made so, and its structure may differ.", "known_errors": "An initial-state shift can have the wrong sign beside a defect: in our first 450 or so defects, r²SCAN's hole added 0.4 to 1.0 eV at a hydroxyl, and took 0.3 to 1.0 eV from a metal with trapped electrons, 0.2 ± 0.1 from a hydride's metal and 0.1 ± 0.2 from an O beside a vacancy. Beside a charged defect that was alone, with no free carriers, the shifts would be roughly 0.2 eV higher for each positive charge and lower for each negative one, which can be 100% of them, and that isn't added. The few drawn atoms leave the zero of the shifts with a hole unsure by about 0.04 eV, or 8% of a shift of 0.5 eV. In five defects' cells, a cutoff of 600 eV or four k-points moved r²SCAN's shifts by at most 0.01 eV, or 2% of their mean size. Between gases, such shifts were within about 5% of those of PySCF with all electrons, though each metal had only two or three gases. No larger cell was tried, and no second code has repeated a film.", "lab_check": "Against hydroxyls' measured O 1s shifts in eight crystalline hydroxides and oxyhydroxides, r²SCAN's were 14% (0.16 eV) off on average, mostly too small, which passes our bar of 25%. LAK's and HSE06's were 12% off. In amorphous InGaZnO₄, ZnGa₂O₄ and ZnAl₂O₄, seven separations of O 1s from a metal's line, less the same in that metal's own oxide, were 92% (0.23 eV) off in r²SCAN, which misses that bar, though the sources themselves scatter by 0.1 to 0.3 eV. The shifts of metal–metal bonds in GaSe and InSe had the right sign and were 33% too small, but are too few for a test. No shift at a vacancy or a hydride was checked.", "series": "XPS shifts: single H atoms in oxygen vacancies in amorphous In–Ga oxide (In:Ga = 1:5)", "cell": {"name": "cell 6, site 127", "atoms_with_no_defect": "In12 Ga60 O108", "side_Å": 13.13, "film's_density_g/cm³": 5.5}, "charge": "+1", "hydrogen_is": "H on metal", "metals_about_the_vacant_site_in_the_perfect_film": "InGa2", "atoms_within_4_Å_of_the_defect_or_described_below,_by_their_numbers_in_this_cell,_xyz_in_Å": "the vacant site: 0.13 -0.18 -0.07; H 179: 0.00 0.00 0.00; Ga 63: 0.21 0.36 -1.56; In 7: -0.13 1.57 1.34; O 100: -0.79 -2.48 0.97; Ga 13: 0.80 -2.83 0.13; O 104: 1.82 -0.24 -2.24; O 143: 0.02 2.18 -1.69; O 73: 1.55 0.45 2.29; Ga 41: 2.74 -0.23 1.11; O 176: 2.29 -2.00 0.67; O 158: -1.28 0.21 2.68; O 135: -1.12 0.07 -2.80; O 165: -2.96 0.86 0.10; O 114: 0.80 -2.85 -1.69; Ga 42: -1.09 -1.59 2.57; O 144: 3.14 1.02 -0.16; O 137: 1.28 2.98 0.46; O 148: -1.75 3.06 1.00; Ga 68: 2.37 -2.22 -2.60; Ga 25: 0.72 3.76 -1.08", "about_this_form": ["The film doesn't go back once this defect is undone, so its changes include a lasting rearrangement."], "atoms": [{"line": "O 1s of atom 137", "is": "the most changed O within 4 Å", "neighbours_(and_how_many_O_each_metal_has)": "Ga at 1.81 Å (4 O), Ga at 1.85 Å (4 O), In at 2.18 Å (5 O)", "from_the_defect_Å": 3.27, "in_the_perfect_film": "Ga at 1.77 Å (4 O), Ga at 1.81 Å (4 O)", "moved_from_there_Å": 1.21, "initial-state_shift_in_r²SCAN_eV": -0.29, "of_which_the_change_from_the_perfect_film_eV": 1.2, "shift_with_the_hole_eV": {"r²SCAN": -0.28, "LAK": -0.3, "HSE06": -0.28}}, {"line": "Ga 2p of atom 63", "is": "the nearest metal to an H on metal", "neighbours": "O at 1.84, 1.84 and 1.84 Å; H at 1.62 Å; nearest metal In at 2.98 Å", "from_the_defect_Å": 1.59, "in_the_perfect_film": "O at 1.86, 1.86, 1.90, 1.91 and 2.14 Å; nearest metal Ga at 2.92 Å", "moved_from_there_Å": 0.45, "initial-state_shift_in_r²SCAN_eV": 0.57, "of_which_the_change_from_the_perfect_film_eV": 0.64, "shift_with_the_hole_eV": {"r²SCAN": 0.34, "LAK": 0.34, "HSE06": 0.34}}], "other_atoms_within_4_Å": {"columns": "the atom (and its neighbours), its distance from the defect in Å, its initial-state shift in r²SCAN, and the change in that from the perfect film, in eV", "rows": ["In 7 (5 O and 1 H, was 6 O) 2.07 0.62 0.81", "O 100 (Ga3) 2.68 0.73 0.06", "Ga 13 (4 O) 2.73 0.24 0.35", "O 104 (Ga4) 2.75 0.40 0.38", "O 143 (InGa2) 2.76 -0.28 0.00", "O 73 (In2Ga, was InGa2) 2.80 0.23 0.69", "Ga 41 (4 O) 2.87 0.16 0.38", "O 176 (Ga3) 2.92 0.66 0.61", "O 158 (InGa2) 2.98 0.74 0.38", "O 135 (InGa2) 3.02 0.14 0.15", "O 165 (Ga2, was InGa2) 3.09 -0.92 -0.89", "O 114 (Ga3) 3.19 0.57 0.59", "Ga 42 (4 O) 3.22 0.56 0.42", "O 144 (Ga3) 3.25 0.41 0.14", "O 148 (InGa2) 3.67 0.07 0.35", "Ga 68 (5 O) 3.95 0.16 0.20", "Ga 25 (4 O) 3.98 -0.15 0.54"]}, "initial-state_shifts_in_r²SCAN_of_the_cell's_107_O": {"mean_change_from_the_perfect_film_of_the_12_within_4_Å_eV": 0.31, "greatest_eV": {"here": 0.9, "at_the_same_sites_in_the_perfect_film": 0.89}, "number_over_+0.8_eV": {"here": 3, "at_the_same_sites_in_the_perfect_film": 1}}, "rough_addition_to_the_shifts_beside_the_defect_if_it_were_alone,_with_no_background_or_free_carriers,_as_a_point_charge_in_the_film's_calculated_static_permittivity_eV": 0.21, "mean_seconds_for_one_hole_on_16_vCPUs,_with_the_last_two_starting_from_r²SCAN's_orbitals": {"the start in PBEsol": 323, "r²SCAN": 498, "LAK": 568, "HSE06": 3298}, "run_times": ["r²SCAN ground state, with core levels and field gradients, in VASP, 2 runs (180 atoms): 748 to 750 s each on 16 vCPUs (Intel Xeon).", "single points with a core hole in r²SCAN, then LAK, then HSE06, in VASP, 2 runs (180 atoms): 3,765 to 5,613 s each on 16 vCPUs (AMD EPYC).", "LAK ground state, with core levels and field gradients, in VASP (180 atoms): 987 s on 16 vCPUs (AMD EPYC).", "HSE06 ground state, with core levels and field gradients, in VASP (180 atoms): 2,903 s on 16 vCPUs (Intel Xeon)."]}